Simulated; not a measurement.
{"formula": "Ca2MgIr3Ge4", "space_group": "P-4m2", "property": "relaxed structure and formation energy", "method": {"name": "r²SCAN", "program": "our DFT code", "known_error": "On alloys and other crystals with few anions or none in our tests, it missed measured formation enthalpies by 0.05 eV per atom and volumes by 1.5% on average. Its competing phases and elements may have used any of our builds. Put on one zero, their energies agreed within 0.13 meV per atom in nine of ten, but about one magnetic run in fifty ended in another state."}, "notes": ["A learned potential took the relaxation's first steps, and DFT finished it. No distortion of lower symmetry was looked for, except any that an order of spins or orbitals brings, so the crystal may be unstable against one.", "The values with spin–orbit coupling rest on a further run, with no atom moved. All the others leave it out.", "The hull is built from a list of measured and predicted phases of these elements, in the same method. Most of those were relaxed by a learned potential and then loosely by DFT, which in a few left the potential's cell as it was.", "In our tests the cohesive energies of 22 transition metals missed by 0.4 eV per atom on average, and a compound carries its elements' errors in proportion.", "The states at the Fermi level are averaged over about 0.1 eV.", "A label such as Ir1 counts that element's sites, in the structure's order.", "The formation energy is relative to fcc Ca, hcp Mg, fcc Ir and diamond Ge.", "Our list of phases has no other structure of this formula, so none was compared."], "structure": {"cell": {"a": 4.199, "c": 10.564}, "sites": [["Ca", "2g", 0, 0.5, 0.2587], ["Mg", "1a", 0, 0, 0], ["Ir", "1b", 0.5, 0.5, 0], ["Ir", "2g", 0, 0.5, 0.6239], ["Ge", "1c", 0.5, 0.5, 0.5], ["Ge", "1d", 0, 0, 0.5], ["Ge", "2g", 0, 0.5, 0.8554]], "relaxed_in": "r²SCAN", "before_relaxation": {"source": "a calculated one from the Alexandria database", "space_group": "P-4m2", "cell": {"a": 4.25, "c": 10.595}, "sites": [["Ca", "2g", 0, 0.5, 0.259], ["Mg", "1a", 0, 0, 0], ["Ir", "1b", 0.5, 0.5, 0], ["Ir", "2g", 0, 0.5, 0.6239], ["Ge", "1c", 0.5, 0.5, 0.5], ["Ge", "1d", 0, 0, 0.5], ["Ge", "2g", 0, 0.5, 0.8559]]}}, "values": {"formation_energy_eV_per_atom": -0.589, "energy_above_hull_meV_per_atom": 94, "cohesive_energy_eV_per_atom": 4.87, "band_gap_eV": 0.0, "states_at_fermi_level_per_eV_per_atom": 0.53, "unenhanced_sommerfeld_coefficient_mJ_per_K2_per_mol_of_atoms": 1.24, "density_g_per_cm3": 8.66, "volume_Å3_per_atom": 18.63, "magnetic_order": "none", "formation_energy_with_spin_orbit_eV_per_atom": -0.583, "band_gap_with_spin_orbit_eV": 0.0, "states_at_fermi_level_with_spin_orbit_per_eV_per_atom": 0.51, "dimensions_of_bonding": 3, "is_polar": false, "nearest_neighbours_Å": {"Ir–Ge": 2.45, "Mg–Ge": 2.6, "Ca–Ge": 3.2}, "neighbours": {"Ca": "8 Ge (4 at 3.20 and 4 at 3.30 Å), 6 Ir (4 at 3.22 and 2 at 3.45 Å) and 2 Mg at 3.45 Å", "Mg": "4 Ge at 2.60 Å, 4 Ir at 2.97 Å and 4 Ca at 3.45 Å", "Ir1": "4 Ge at 2.60 Å, 4 Mg at 2.97 Å and 4 Ca at 3.45 Å", "Ir2": "5 Ge (1 at 2.45 and 4 at 2.47 Å) and 4 Ca at 3.22 Å", "Ge1 and Ge2": "4 Ir at 2.47 Å, 4 Ge at 2.97 Å and 4 Ca at 3.30 Å [distorted cuboctahedron]", "Ge3": "3 Ir (1 at 2.45 and 2 at 2.60 Å), 2 Mg at 2.60 Å and 4 Ca at 3.20 Å"}, "shortest_distances_of_other_pairs_Å": {"Ir–Ir": 3.96}, "lowest_mixture_of_other_formulas": [{"formula": "CaIr2Ge2", "space_group": "I4/mmm", "share_of_atoms": 0.625, "formation_energy_eV_per_atom": -0.736, "structure_is_from": "the Materials Project"}, {"formula": "Mg2IrGe", "space_group": "P6_3/mmc", "share_of_atoms": 0.2, "formation_energy_eV_per_atom": -0.527, "structure_is_from": "OQMD"}, {"formula": "CaGe", "space_group": "Cmcm", "share_of_atoms": 0.1, "formation_energy_eV_per_atom": -0.757, "structure_is_from": "the Materials Project"}, {"formula": "CaGe2", "space_group": "R-3m", "share_of_atoms": 0.075, "formation_energy_eV_per_atom": -0.56, "structure_is_from": "the Materials Project"}], "energy_above_that_mixture_meV_per_atom": 94}, "repeats": [{"of": "relaxation and ground state", "report": ["VASP relaxed Ca₂MgIr₃Ge₄ again in r²SCAN, from our DFT code's structure but with its own starting spins, with VASP's own PAW files and energies of the elements. Our DFT code's values are in brackets.", "It has space group P-4m2, with a = 4.203 Å (4.199 Å), c = 10.544 Å (10.564 Å), and no atom shifted by more than 0.006 Å within the cell.", "Formation energy: −0.595 eV per atom (−0.589).", "Volume: 18.62 Å³ per atom (18.63).", "Gap: 0.00 eV (0.00)."], "run_times": {"this_calculation": ["The learned potential PET-OMat, finite-difference Hessian to precondition DFT's relaxation (10 atoms): 9 s on 4 vCPUs (Intel Xeon)."]}}], "notes_on_the_results": {"notes": ["No lower state came from starting with parallel or opposed spins."]}, "run_times": {"relaxation_and_ground_state": ["The learned potential PET-MAD, first guess at the structure, which DFT may not use (10 atoms): 14 s on 4 vCPUs (Intel Xeon).", "Our DFT code, r²SCAN single point, 8 runs (10 atoms): from 10 s (196 k-points, light settings) to 25 s (486 k-points) on 4 vCPUs, summing to 2.3 min.", "Our DFT code, r²SCAN single point, 3 runs (20 atoms, spin-polarised, light settings): from 22 s (100 k-points) to 27 s (128 k-points) on 16 vCPUs (AMD EPYC), summing to 71 s.", "Our DFT code, r²SCAN relaxation (10 atoms, 196 k-points, 5 steps): 23 s on 4 vCPUs (AMD EPYC).", "Our DFT code, r²SCAN single point with band energies (10 atoms, 256 k-points, bands at 126 k-points): 15 s on 16 vCPUs (AMD EPYC).", "Our DFT code, r²SCAN single point with density of states (10 atoms, 147 k-points, 1,176-point k-mesh for the density of states): 31 s on 4 vCPUs (AMD EPYC).", "Our DFT code, r²SCAN+SOC single point with density of states (10 atoms, 147 k-points, 1,176-point k-mesh for the density of states): 37 s on 16 vCPUs (AMD EPYC).", "Together these used 47 vCPU-minutes."]}}